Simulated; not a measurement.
{"material": "amorphous SiO₂/largely crystalline HfO₂ with an oxide layer of Ho, at 10.9×10¹⁴ cations/cm²", "family": "thinner and thicker dipole layers between amorphous silica and largely crystalline hafnia", "design": {"dopant": "Ho", "codopant": null, "share": 50, "cations": 12}, "added_cations_1e14_per_cm2": {"Ho": 10.88}, "method": "Learned potentials made this structure. NEP89 quenched the two films, and PET-MAD relaxed them, and then, with every mass set to 25 u, melted the middle of the stack at 5000 K, held it at 3200 K for 4.5 ps, cooled it to 1400 K in 9 ps and then to 100 K, and relaxed it. r²SCAN in our DFT code at 500 eV (PAW, Γ point, dipole correction) then relaxed it for up to 12 steps, towards 0.12 eV/Å. Atoms tagged 0 stayed where the potentials put them, and those tagged 2 moved as one body. The undoped stacks' and crystalline oxides' values were calculated beforehand in our DFT code, with the same PAW files. A threshold shift is the vacuum step of a blank, which is the same stack with a layer of HfO₂, less this stack's. The learned potential is poor for open 4f shells, so it melted Y in place of Ho, and only the DFT relaxation tells the two apart. There Ho is trivalent, with its 4f electrons held in the core, so their levels are left out of the gap. The blank's layer has as many cations as this one. What HSE06 adds to the blank is taken from a blank with eight. No cell was tested for whether bonds still join the silica to the hafnia.", "check_against_measurements": "At this dose the method failed its check. With La, Al and Y, mean shifts from the blank were 0.37 V off, where predicting no shift gives 0.29, though the three came out in the measured order. From the stack with no layer, which wasn't the check's zero, they were 0.20 V off. The measured values were interpolated or scaled from other doses, and the other elements and quantities are unchecked at this one. No measured shift was compared for Ho.", "limits": "There is no silicon channel, gate metal or fixed charge, and the layer was put at the interface by hand. The potentials have no explicit long-range electrostatics. PET-MAD's energies favour large dipoles more than r²SCAN's do, so it probably exaggerates differences between layers. The slab's free faces can set its gap. The melt's height is fixed by an assumed volume for each oxide, which the added thickness mostly repeats.", "note": "This is one small glass. Its step scatters from glass to glass by 0.6 to 1.2 V, depending on the layer, so only the mean of many is a prediction. A state's shares are as our DFT code divides it among the atoms, and another division would give other shares.", "caution": "Some of these results are doubtful; see the notes after them.", "zero_of_the_shifts": "The blank only adds HfO₂ to HfO₂, which should shift nothing, yet its vacuum step lies 0.41 ± 0.05 V from that of the stack with no layer, for an unknown cause. So the zero of these shifts is unsure by about that much, and those from the blank were mostly more negative than the measured ones.", "threshold_shift_of_all_cells_V": {"mean": -0.715, "standard_error": 0.075, "cells": 128, "mean_from_the_stack_with_no_layer": -0.305}, "r2SCAN": {"vacuum_step_hafnia_less_silica_eV": -0.995, "slab_gap_eV": 4.092, "highest_filled_state_shares": {"Si": 0.0, "O": 0.94, "Hf": 0.02, "Ho": 0.03}, "lowest_empty_state_shares": {"Si": 0.0, "O": 0.4, "Hf": 0.6, "Ho": 0.0}, "threshold_shift_V": -0.976, "largest_force_left_eV_per_angstrom": 0.272, "dopants": {"Ho": {"effective_coordination_number": 5.7, "oxygen_bond_angstrom": 2.253, "share_of_its_oxygens_on_Si": 0.18, "share_of_its_oxygens_on_Hf": 0.74}}, "Si_O_Si_bridges": 45, "oxygens_on_one_Si": 6, "O_O_bonds": 0}, "structure_from_the_learned_potentials": {"cell_angstrom": [10.5, 10.5, 30.0], "elements": "Si O Si O O Si Si O Si O O O O Si O Si O O O O Si O Si O O Si Si Si O O O O Si O O Si O O O Si O O O Si O Si O O O O O O O Si Si O O O O O O O Si Si Si O Si O O Si O O O Hf O O O Hf Hf O Hf O O O O O O O O O O Hf O O O Hf O O O Hf O O O O O Hf O O O Hf O Hf O Hf Hf O Hf O O O O O Hf Hf O Hf Hf O O O Hf O Hf Hf O O Hf O O O Hf O Hf Hf Ho O Ho O O O O O Ho O O Ho Ho O Ho Ho Ho O Ho O O O O Ho O Ho O O O Ho", "tags": "000011000110111111111010000111101010110101001101010011001110000000001100122111212212122122211111112122112221221221221211122211112212211221222111111111111111111111111111111111", "positions_angstrom": [[4.75, 7.036, 8.472], [2.42, 5.132, 5.726], [0.911, 1.338, 5.991], [9.968, 1.146, 5.222], [9.94, 7.936, 15.707], [7.384, 5.659, 9.13], [4.015, 5.354, 6.104], [6.361, 6.863, 8.682], [9.177, 10.267, 5.655], [10.034, 8.023, 9.434], [2.47, 0.488, 10.752], [8.077, 5.046, 7.825], [6.866, 3.196, 12.563], [4.074, 0.77, 10.942], [6.735, 4.495, 10.091], [9.466, 8.757, 10.754], [3.077, 4.678, 10.146], [9.015, 7.827, 12.058], [4.635, 0.738, 9.387], [1.955, 8.757, 9.536], [1.74, 4.707, 9.236], [4.184, 5.686, 7.713], [1.728, 9.573, 10.975], [8.884, 2.545, 7.937], [4.571, 6.675, 5.316], [6.017, 2.934, 6.079], [1.333, 4.062, 6.32], [8.331, 2.427, 12.746], [8.072, 9.495, 10.388], [7.533, 5.677, 12.44], [4.674, 10.181, 12.08], [9.097, 10.41, 7.295], [0.275, 4.064, 11.784], [2.568, 8.235, 5.335], [4.294, 2.14, 11.748], [8.727, 3.839, 6.964], [8.074, 0.995, 12.022], [7.059, 1.303, 9.544], [7.56, 3.459, 5.874], [8.858, 6.259, 11.68], [10.188, 4.301, 6.327], [5.056, 5.064, 11.895], [1.618, 2.688, 5.485], [0.97, 7.788, 8.688], [1.393, 6.241, 8.832], [8.161, 0.602, 10.457], [4.386, 8.223, 7.412], [9.422, 3.172, 11.846], [6.209, 0.022, 7.331], [9.594, 0.961, 9.755], [0.701, 8.116, 7.153], [10.209, 9.089, 5.135], [0.618, 4.049, 10.192], [3.802, 5.759, 11.098], [6.171, 10.5, 5.701], [0.667, 1.459, 7.591], [8.554, 6.183, 10.106], [2.245, 8.862, 12.286], [4.225, 6.985, 10.038], [5.818, 1.536, 5.24], [7.659, 10.104, 5.125], [1.819, 3.884, 7.841], [4.148, 8.184, 5.789], [5.887, 1.155, 8.441], [1.2, 8.951, 5.849], [4.926, 4.071, 5.687], [9.696, 1.158, 8.181], [5.078, 9.391, 5.2], [10.228, 5.581, 12.139], [6.54, 4.539, 11.711], [1.77, 10.483, 5.861], [5.759, 2.565, 7.65], [3.821, 3.028, 19.852], [4.346, 2.591, 24.45], [0.346, 9.595, 22.862], [6.297, 4.407, 21.069], [1.262, 5.863, 18.967], [5.572, 2.476, 20.716], [7.012, 7.841, 23.348], [3.854, 8.262, 17.517], [4.349, 6.09, 24.449], [3.203, 0.842, 24.872], [1.577, 0.932, 21.22], [5.645, 7.84, 24.82], [6.372, 6.295, 19.027], [0.348, 6.093, 22.862], [5.596, 9.594, 22.864], [1.043, 10.485, 16.262], [0.393, 4.341, 24.817], [8.122, 2.591, 23.059], [8.124, 6.092, 23.057], [0.048, 6.014, 20.681], [6.569, 9.599, 19.028], [9.223, 3.812, 17.328], [4.335, 0.847, 17.831], [5.312, 6.277, 20.743], [9.557, 9.432, 18.854], [1.043, 2.589, 19.092], [8.452, 4.342, 24.87], [2.565, 7.677, 19.18], [5.594, 2.593, 22.863], [3.204, 7.842, 24.871], [5.835, 1.428, 15.653], [1.552, 7.74, 21.018], [0.343, 2.59, 22.859], [9.598, 2.59, 24.447], [3.202, 4.342, 24.875], [7.805, 9.494, 16.25], [5.644, 4.34, 24.819], [9.6, 9.591, 24.45], [6.795, 0.821, 21.23], [9.597, 6.09, 24.447], [0.396, 0.843, 24.819], [0.134, 2.648, 20.854], [1.761, 4.342, 23.346], [2.874, 9.592, 23.06], [9.844, 9.613, 16.852], [5.596, 6.091, 22.862], [9.605, 0.859, 20.698], [1.951, 9.77, 19.32], [1.435, 4.352, 21.195], [8.454, 0.844, 24.874], [4.348, 9.592, 24.449], [7.011, 0.842, 23.349], [6.818, 2.488, 19.132], [0.331, 9.621, 20.672], [5.488, 9.632, 20.76], [1.0, 4.54, 15.968], [2.871, 2.592, 23.061], [2.875, 6.091, 23.06], [2.391, 8.789, 16.14], [5.644, 0.843, 24.821], [1.761, 0.841, 23.345], [2.844, 1.139, 19.224], [3.76, 3.116, 14.87], [8.123, 9.592, 23.066], [1.763, 7.842, 23.346], [3.788, 4.792, 17.293], [8.454, 7.839, 24.874], [0.395, 7.843, 24.818], [7.01, 4.342, 23.346], [9.347, 4.177, 20.619], [4.496, 2.783, 16.684], [2.603, 4.304, 18.86], [2.401, 4.935, 14.296], [9.159, 1.123, 17.236], [7.818, 4.494, 18.876], [3.821, 9.906, 15.023], [7.83, 6.324, 16.595], [6.21, 3.959, 16.872], [4.299, 0.716, 20.606], [4.238, 8.146, 20.41], [10.264, 6.061, 16.996], [3.064, 6.283, 12.423], [9.262, 6.184, 19.034], [8.084, 0.729, 19.22], [8.036, 7.871, 19.458], [1.385, 3.737, 12.864], [0.516, 2.504, 16.783], [3.896, 8.268, 13.305], [7.881, 7.7, 14.999], [0.127, 9.733, 11.264], [7.758, 2.516, 16.145], [5.708, 7.732, 15.284], [8.718, 2.342, 14.285], [1.186, 7.965, 17.584], [2.631, 2.565, 17.503], [5.54, 6.175, 16.917], [6.685, 7.844, 21.24], [5.514, 9.816, 16.63], [2.6, 7.276, 14.935], [3.648, 5.847, 19.761], [9.59, 7.902, 20.98], [4.563, 1.349, 13.699]]}, "structure_after_r2SCAN": {"cell_angstrom": [10.5, 10.5, 30.0], "elements": "Si O Si O O Si Si O Si O O O O Si O Si O O O O Si O Si O O Si Si Si O O O O Si O O Si O O O Si O O O Si O Si O O O O O O O Si Si O O O O O O O Si Si Si O Si O O Si O O O Hf O O O Hf Hf O Hf O O O O O O O O O O Hf O O O Hf O O O Hf O O O O O Hf O O O Hf O Hf O Hf Hf O Hf O O O O O Hf Hf O Hf Hf O O O Hf O Hf Hf O O Hf O O O Hf O Hf Hf Ho O Ho O O O O O Ho O O Ho Ho O Ho Ho Ho O Ho O O O O Ho O Ho O O O Ho", "tags": "000011000110111111111010000111101010110101001101010011001110000000001100122111212212122122211111112122112221221221221211122211112212211221222111111111111111111111111111111111", "positions_angstrom": [[4.75, 7.036, 8.472], [2.42, 5.132, 5.726], [0.911, 1.338, 5.991], [9.968, 1.146, 5.222], [9.695, 8.438, 14.801], [7.342, 5.631, 9.103], [4.015, 5.354, 6.104], [6.361, 6.863, 8.682], [9.177, 10.267, 5.655], [9.978, 7.969, 9.365], [2.253, 0.58, 10.546], [8.077, 5.046, 7.825], [6.765, 3.149, 12.453], [3.881, 0.845, 10.583], [6.605, 4.505, 10.039], [9.352, 8.702, 10.645], [3.197, 4.669, 9.998], [8.832, 7.795, 11.942], [4.477, 0.722, 9.077], [1.873, 8.727, 9.657], [1.791, 4.72, 9.214], [4.184, 5.686, 7.713], [1.558, 9.691, 11.0], [8.884, 2.545, 7.937], [4.571, 6.675, 5.316], [6.017, 2.934, 6.079], [1.333, 4.062, 6.32], [8.313, 2.489, 12.506], [7.966, 9.467, 10.291], [7.466, 5.61, 12.379], [4.545, 10.251, 11.626], [9.097, 10.41, 7.295], [0.18, 4.073, 11.777], [2.568, 8.235, 5.335], [4.184, 2.261, 11.25], [8.727, 3.839, 6.964], [8.079, 0.972, 11.986], [6.949, 1.306, 9.628], [7.56, 3.459, 5.874], [8.781, 6.202, 11.638], [10.188, 4.301, 6.327], [4.983, 5.169, 11.91], [1.618, 2.688, 5.485], [0.97, 7.788, 8.688], [1.431, 6.254, 8.813], [8.11, 0.565, 10.419], [4.386, 8.223, 7.412], [9.257, 3.288, 11.494], [6.209, 0.022, 7.331], [9.535, 0.945, 9.741], [0.701, 8.116, 7.153], [10.209, 9.089, 5.135], [0.739, 4.102, 10.258], [3.773, 5.782, 10.984], [6.171, 10.5, 5.701], [0.667, 1.459, 7.591], [8.543, 6.091, 10.067], [2.034, 9.224, 12.441], [4.241, 7.058, 10.024], [5.818, 1.536, 5.24], [7.659, 10.104, 5.125], [1.819, 3.884, 7.841], [4.148, 8.184, 5.789], [5.887, 1.155, 8.441], [1.2, 8.951, 5.849], [4.926, 4.071, 5.687], [9.696, 1.158, 8.181], [5.078, 9.391, 5.2], [10.169, 5.609, 12.138], [6.425, 4.54, 11.652], [1.77, 10.483, 5.861], [5.759, 2.565, 7.65], [3.638, 3.662, 18.431], [3.926, 3.222, 23.42], [-0.075, 10.225, 21.831], [5.895, 5.019, 20.001], [0.877, 6.512, 18.001], [5.195, 3.094, 19.639], [6.592, 8.472, 22.317], [3.464, 8.883, 16.649], [3.928, 6.72, 23.418], [2.782, 1.472, 23.841], [1.204, 1.597, 20.196], [5.225, 8.47, 23.789], [6.028, 6.934, 18.025], [-0.072, 6.724, 21.831], [5.176, 10.224, 21.833], [0.706, 11.026, 15.233], [-0.027, 4.971, 23.786], [7.702, 3.222, 22.028], [7.704, 6.722, 22.026], [-0.328, 6.622, 19.701], [6.182, 10.162, 18.11], [8.929, 4.393, 16.43], [4.04, 1.269, 17.086], [4.879, 6.893, 19.68], [9.201, 9.983, 17.996], [0.782, 3.239, 18.074], [8.032, 4.972, 23.839], [2.185, 8.274, 18.186], [5.173, 3.223, 21.832], [2.784, 8.473, 23.84], [5.708, 1.791, 15.126], [1.153, 8.359, 20.039], [-0.078, 3.221, 21.828], [9.177, 3.221, 23.416], [2.781, 4.972, 23.844], [7.546, 9.894, 15.563], [5.223, 4.971, 23.789], [9.18, 10.221, 23.419], [6.388, 1.43, 20.201], [9.177, 6.721, 23.416], [-0.024, 1.473, 23.788], [-0.211, 3.28, 19.812], [1.341, 4.972, 22.315], [2.454, 10.223, 22.029], [9.618, 10.104, 16.0], [5.176, 6.721, 21.832], [9.245, 1.49, 19.732], [1.558, 10.383, 18.37], [1.038, 4.973, 20.217], [8.034, 1.474, 23.844], [3.928, 10.222, 23.418], [6.591, 1.472, 22.318], [6.522, 3.029, 18.08], [-0.061, 10.212, 19.691], [5.011, 10.274, 19.771], [0.917, 5.077, 15.681], [2.451, 3.223, 22.03], [2.455, 6.721, 22.029], [2.067, 9.277, 15.109], [5.224, 1.474, 23.79], [1.34, 1.471, 22.314], [2.421, 1.738, 18.274], [3.776, 3.4, 14.172], [7.703, 10.222, 22.035], [1.342, 8.472, 22.315], [3.52, 5.236, 16.075], [8.034, 8.469, 23.843], [-0.025, 8.473, 23.787], [6.59, 4.972, 22.315], [8.968, 4.784, 19.607], [4.322, 3.154, 16.075], [2.121, 4.904, 17.534], [2.42, 5.219, 14.065], [8.934, 1.648, 16.478], [7.463, 5.118, 17.919], [3.68, 10.32, 14.329], [7.552, 6.781, 15.673], [5.966, 4.53, 16.073], [3.866, 1.422, 19.737], [3.806, 8.727, 19.48], [9.885, 6.593, 16.151], [2.856, 6.392, 12.117], [8.874, 6.809, 18.074], [7.735, 1.248, 18.307], [7.65, 8.475, 18.535], [1.059, 3.676, 13.045], [0.183, 2.892, 15.653], [3.941, 8.426, 12.795], [7.65, 8.237, 14.188], [-0.055, 9.708, 11.222], [7.497, 3.054, 15.506], [5.468, 8.184, 14.392], [8.908, 2.611, 13.96], [0.794, 8.649, 16.639], [2.292, 2.901, 16.377], [5.25, 6.635, 15.972], [6.248, 8.464, 20.23], [5.226, 10.236, 15.975], [2.631, 7.502, 14.445], [3.312, 6.433, 18.512], [9.177, 8.481, 20.056], [4.47, 1.602, 13.238]]}, "notes_on_the_results": {"known_limit": "Where our DFT code holds a lanthanide's 4f shell in the core, it uses pslibrary's PAW files with an added f projector. That projector was set by agreement with VASP, so a repeat in VASP isn't wholly independent. "}, "run_times": ["melt and quench of 2 cells with the learned potential PET-MAD, 64 runs (174 atoms): 2,765 to 5,926 s each on 4 vCPUs (AMD EPYC, Intel Xeon).", "r²SCAN relaxation in our DFT code, 128 runs (174 atoms): 174 to 1,104 s each on 16 vCPUs (AMD EPYC, Intel Xeon).", "HSE06 single point in our DFT code, 4 runs (174 atoms): 585 to 1,023 s each on 16 vCPUs (AMD EPYC, Intel Xeon)."]}